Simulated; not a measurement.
{"formula": "HfPtAl5", "space_group": "P4/mmm", "property": "Bader charges", "method": {"name": "r²SCAN, with Bader's analysis of the density", "program": "our DFT code", "known_error": "In our tests on over 100 crystals, our DFT code's and VASP's mean charges of an element differed by 0.01 e in the median, and by about 0.3 e at most, in perchlorates, where our DFT code's match a calculation with all the electrons."}, "notes": ["Sites are numbered by element in the order of the structure's list, and are given only where an element's atoms differ by 0.05 e or more.", "A Bader charge is not an oxidation state: in a salt it's usually smaller, and in an alloy it also counts how the atoms share the space.", "Our own script averages the atoms' charges, and gives any maximum of the density on a bond between two like atoms of a non-metal or metalloid to those atoms.", "Electrons between the atoms, as in an electride, count as an atom's unless the density has a maximum there.", "The values leave out spin–orbit coupling."], "structure": {"cell": {"a": 4.204, "c": 6.738}, "sites": [["Hf", "1a", 0, 0, 0], ["Pt", "1b", 0, 0, 0.5], ["Al", "1c", 0.5, 0.5, 0], ["Al", "4i", 0, 0.5, 0.2902]], "relaxed_in": "r²SCAN", "starting_structure": "a calculated one from the Alexandria database"}, "values": {"mean_charges_e": {"Hf": 0.84, "Pt": -4.45, "Al": 0.72}, "charges_of_unlike_sites_e": {"Al1": -0.14, "Al2": 0.93}, "mean_basin_volumes_Å3": {"Hf": 16.8, "Pt": 37.7, "Al": 12.9}}, "ground_state": {"method": "r²SCAN", "program": "our DFT code", "energy_above_hull_meV_per_atom": 66, "magnetic_order": "none"}, "run_times": {"this_property": ["Our DFT code, r²SCAN single point with Bader charges (7 atoms, 720 k-points): 19 s on 4 vCPUs (Intel Xeon)."]}}